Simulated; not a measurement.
{"formula": "BaAg2Nb2O7", "space_group": "Imm2", "property": "elastic stiffness", "method": {"name": "r²SCAN, from the stresses under strains of about 1% with the atoms relaxed, at 0 K", "program": "dft", "known_error": "In our tests of r²SCAN on semiconductors and insulators without moments, the bulk modulus was typically 6% from the measured one (167 crystals), and the shear modulus 4%, mostly too high (57)."}, "notes": ["The constants are the independent ones, in Voigt's notation, with x along a and y in the plane of a and b.", "The first three moduli are a polycrystal's, as Hill's means of Reuss's and Voigt's bounds, and they give the sound speeds and the Debye temperature. The hydrostatic bulk modulus is a single crystal's, in the limit of zero pressure. The minimum conductivity is Cahill's estimate of what vibrations alone would carry in the same solid fully disordered, at high temperature, and isn't the crystal's.", "An elastically stable crystal can still have unstable vibrations.", "The remaining notes are on the crystal's structure and ground state.", "r²SCAN puts Cu's and Ag's filled d levels too high, so such a compound's gap is typically 0.8 to 1.5 eV too narrow, and can close."], "structure": {"cell": {"a": 3.979, "b": 21.603, "c": 4.034}, "sites": [["Ag", "4d", 0, 0.2298, 0], ["Ba", "2a", 0, 0, 0.3358], ["Nb", "4d", 0, 0.401, 0.3511], ["O", "2b", 0, 0.5, 0.321], ["O", "4d", 0, 0.0915, 0.8177], ["O", "4d", 0, 0.3138, 0.3217], ["O", "4d", 0, 0.4089, 0.8171]], "relaxed_in": "r²SCAN", "starting_structure": "a calculated one from the Alexandria database"}, "values": {"bulk_modulus_GPa": 124, "shear_modulus_GPa": 46.6, "young_modulus_GPa": 124, "poisson_ratio": 0.33, "elastically_stable": true, "elastic_constants_GPa": {"C11": 308, "C12": 111, "C13": 86.5, "C22": 197, "C23": 82.6, "C33": 131, "C44": 45.3, "C55": 61.8, "C66": 26.1}, "density_g_per_cm3": 6.23, "hydrostatic_bulk_modulus_GPa": 114, "bulk_modulus_bounds_GPa": [114, 133], "shear_modulus_bounds_GPa": [42.8, 50.4], "universal_anisotropy_index": 1.0, "bulk_over_shear_modulus": 2.65, "young_moduli_along_x_y_z_GPa": [229, 132, 90.1], "linear_compressibilities_along_x_y_z_per_TPa": [0.86, 2.23, 5.65], "longitudinal_sound_speed_km_per_s": 5.46, "transverse_sound_speed_km_per_s": 2.73, "mean_sound_speed_km_per_s": 3.07, "debye_temperature_K": 375, "minimum_lattice_thermal_conductivity_W_per_m_K": 1.0}, "ground_state": {"method": "r²SCAN", "program": "dft", "energy_above_hull_meV_per_atom": 65, "magnetic_order": "none"}, "run_times": {"this_property": ["r²SCAN relaxation in a fixed cell for the elastic constants, 6 runs (12 atoms, 100 k-points): from 18 s (6 steps) to 44 s (5 steps) on 16 vCPUs, summing to 2.8 min.", "r²SCAN relaxation in a fixed cell for the elastic constants (12 atoms, 100 k-points, 1 step): 17 s on 4 vCPUs (AMD EPYC).", "Together these used 46 vCPU-minutes."]}}